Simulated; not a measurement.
{"formula": "C16H12N2O8", "space_group": "P-1", "property": "doping limits", "method": {"name": "r²SCAN+rVV10 supercells of the charged native defects, at one k-point, corrected for their size, and set against HSE06's band edges", "program": "VASP 6.6.1, with our DFT code for the band edges and the permittivity, and pydefect 0.10.1 for the correction", "known_error": "Where two crystals' limits differed by 0.75 eV or more, the one with the lower value had reached the higher measured carrier density in 26 of 26 p-type pairs, mostly against three oxides, and 36 of 47 n-type ones, and in wide gaps the limits can be too hopeful by 0.7 eV or more."}, "notes": ["A limit is the Fermi level at which the first of these native defects costs nothing, and says nothing of whether a dopant dissolves or is shallow.", "The remaining notes are on the crystal's structure and ground state.", "In a crystal of molecules, the gap in r²SCAN+rVV10 was typically 35 to 45% narrower than by G₀W₀ in our tests."], "caution": "Some of these results are doubtful; see the notes after them.", "values": {"host_band_gap_eV": 3.24, "p_type_limit_above_valence_band_eV": null, "n_type_limit_below_conduction_band_eV": 3.06, "growth_for_these_limits": "the only one that competing phases leave"}, "structure": {"cell": {"a": 8.009, "b": 9.905, "c": 10.643, "alpha": 109.5, "beta": 95.32, "gamma": 111.68}, "sites": [["C", "2i", 0.0116, 0.2828, 0.444], ["C", "2i", 0.0396, 0.1712, 0.6302], ["C", "2i", 0.0665, 0.7506, 0.7943], ["C", "2i", 0.0426, 0.8982, 0.2849], ["C", "2i", 0.0543, 0.7821, 0.4536], ["C", "2i", 0.1078, 0.7974, 0.6879], ["C", "2i", 0.0997, 0.3767, 0.2259], ["C", "2i", 0.139, 0.4185, 0.1068], ["C", "2i", 0.1739, 0.4163, 0.4631], ["C", "2i", 0.2208, 0.4602, 0.3558], ["C", "2i", 0.2228, 0.922, 0.2784], ["C", "2i", 0.2365, 0.8097, 0.4455], ["C", "2i", 0.3068, 0.1416, 0.0555], ["C", "2i", 0.3188, 0.875, 0.3579], ["C", "2i", 0.3169, 0.9986, 0.1908], ["C", "2i", 0.343, 0.5871, 0.0243], ["H", "2i", 0.0346, 0.0654, 0.7749], ["H", "2i", 0.1632, 0.8132, 0.8945], ["H", "2i", 0.2358, 0.8995, 0.7074], ["H", "2i", 0.198, 0.155, -0.0012], ["H", "2i", 0.2393, 0.6222, 0.9903], ["H", "2i", 0.3157, 0.7778, 0.5093], ["H", "2i", 0.3504, 0.5604, 0.3751], ["H", "2i", 0.3689, 0.0774, 0.9861], ["H", "2i", 0.343, 0.4882, 0.9393], ["H", "2i", 0.4144, 0.2565, 0.1268], ["H", "2i", 0.4579, 0.8895, 0.3511], ["H", "2i", 0.4789, 0.686, 0.0662], ["O", "2i", 0.0338, 0.3457, 0.993], ["O", "2i", 0.2169, 0.0548, 0.1336], ["O", "2i", 0.2496, 0.5005, 0.6999], ["O", "2i", 0.3112, 0.172, 0.7237], ["O", "2i", 0.2967, 0.2162, 0.5384], ["O", "2i", 0.3016, 0.5416, 0.1375], ["O", "2i", 0.4467, 0.6262, 0.6071], ["O", "2i", 0.4685, 0.0099, 0.1737], ["N", "2i", 0.2288, 0.1885, 0.6306], ["N", "2i", 0.2994, 0.5207, 0.5994]], "relaxed_in": "r²SCAN+rVV10", "starting_structure": "a measured one from the Crystallography Open Database"}, "ground_state": {"method": "r²SCAN+rVV10", "program": "our DFT code", "energy_above_hull_meV_per_atom": 406, "magnetic_order": "none"}, "notes_on_the_results": {"notes": ["The limits are from vacancies of C, H, O and N; interstitial C, H, O and N; the antisites C on H, C on O, C on N, H on C, H on O, H on N, O on C, O on H, O on N, N on C, N on H and N on O. Of the sites of C, H and O, only three each were calculated. Net charges are in brackets, with any spin. The elements' usual charges are no guide here, so each is taken with its electrons paired at growing charges of both signs, up to one that is too great for it, and beyond 4 only as far as its ions' full charges lead. Unpaired electrons are tried where one of those states has a level for them. A listed state needn't be the defect's stable one anywhere in the gap, and at a high charge may include carriers that the host traps beside it. A defect that rebuilds its bonds in a way that wasn't calculated may cost less, which would make a limit too hopeful. The supercell has 152 atoms, and its images lie 10.2 Å apart. There, at one mean-value k-point, away from Γ, VASP relaxed 466 defect structures with PBEsol, and then, with r²SCAN+rVV10, each defect's best at each charge that it held. A relaxation stops, often at its first step in the second functional, once it is predicted to gain under 4 meV more in the first or 8 meV in the second, and that gain is counted. One that runs out of steps may have up to 50 meV left. The size correction (after Kumagai and Oba) uses a static permittivity of 2.9 to 4.4 by axis.", "Aligned by the mean electrostatic potential, HSE06's valence-band top lies 0.36 eV below r²SCAN+rVV10's, and its conduction-band bottom 0.43 eV above r²SCAN+rVV10's, whose gap is 2.45 eV with the supercell's settings. The chemical potentials are bounded by the crystal's competing phases, calculated in our DFT code with r²SCAN+rVV10 at 0 K, and by H₂, N₂ and O₂ at 1000 K and 1 bar, with free energies from CODATA and the NIST-JANAF tables. Any lower form of its own formula is ignored. These energies put the crystal 406 meV per atom above its competing phases of other formulas, so it is taken as level with them, which narrows the chemical potentials' range or fixes them. No growth is in equilibrium with so unstable a crystal. Its own atoms' chemical potentials are on average 0.41 eV higher than those that are used, and one element's may be many times that, which could shift a limit either way.", "p-type limit: not settled, since the atoms didn't settle around one form of C on N (+), which might pin first. The structures that did settle put it at 1.85 eV or more, counted from the valence-band top into the gap. With the Fermi level at that value, H on O (+) costs nothing. This is with chemical potentials, counted from the elements at 0 K, of 0.00 eV for C, −0.56 eV for H, −2.08 eV for O and −0.61 eV for N, in equilibrium with elemental C, solid CO₂ from the Materials Project, solid H₂O from the Materials Project and solid NH₄HCO₃ from the Materials Project. By these energies the crystal can't form from H₂, N₂ and O₂ at 1000 K and 1 bar (−0.71 eV for H, −1.03 eV for N and −1.10 eV for O).", "In that growth, with the Fermi level at the valence-band top, the formation energies, in the order in which the donors would pin it, are −1.85 eV for H on O (+), −1.14 eV for the O vacancy (+, spin 1/2), −1.03 eV for N on C (+), −0.93 eV for interstitial H (+), −0.64 eV for the H vacancy (+), −0.59 eV for C on N (+), −0.10 eV for O on C (+, spin 1/2), 0.33 eV for O on C (2+), 0.37 eV for the N vacancy (+), 0.41 eV for H on C (+), 1.07 eV for interstitial C (2+), 0.57 eV for interstitial C (+, spin 1/2), 1.84 eV for C on H (2+, spin 1/2), 1.08 eV for H on N (+, spin 1/2), 3.32 eV for C on H (3+), 2.42 eV for H on N (2+), 1.25 eV for C on H (+), 2.87 eV for C on O (2+), 2.98 eV for interstitial O (2+), 3.30 eV for N on H (2+), 1.66 eV for interstitial N (+), 1.96 eV for N on O (+), 3.95 eV for the C vacancy (2+), 2.00 eV for O on H (+), 2.23 eV for C on O (+, spin 1/2), 2.33 eV for N on H (+, spin 1/2), 2.56 eV for interstitial O (+, spin 1/2), 3.24 eV for the C vacancy (+, spin 1/2) and 4.99 eV for O on N (+). Where a defect costs more at a greater charge, by these energies it never takes that charge with the Fermi level in the gap. For a lower form of interstitial C (2+), a lower form of C on H (+), a lower form of C on H (3+), a lower form of H on C (+), a lower form of H on N (2+), a lower form of O on H (+), a lower form of N on H (2+) and a lower form of N on O (+) there is only a rough estimate from PBEsol, by which each would pin the Fermi level later. H on O (+) has 1 N at 1.04 Å, where O had 1 N at 1.23 Å, and lies 0.7 Å off the site.", "n-type limit: 3.06 eV, counted from the conduction-band bottom into the gap. With the Fermi level there, C on N (−) costs nothing. This is in the same growth.", "In that growth, with the Fermi level at the conduction-band bottom, the formation energies, in the order in which the acceptors would pin it, are −3.06 eV for C on N (−), −1.56 eV for H on N (−, spin 1/2), −0.87 eV for H on O (−), 0.06 eV for H on N (2−), 0.13 eV for the N vacancy (−), 1.09 eV for interstitial C (2−), 0.65 eV for interstitial C (−, spin 1/2), 0.80 eV for O on H (−), 2.18 eV for the C vacancy (2−), 1.27 eV for H on C (−), 1.41 eV for interstitial H (−), 1.47 eV for N on C (−), 1.50 eV for N on O (−), 1.57 eV for interstitial N (−), 1.82 eV for the C vacancy (−, spin 1/2), 3.98 eV for C on O (2−), 2.00 eV for C on H (−), 4.79 eV for N on H (2−), 2.48 eV for the H vacancy (−), 2.77 eV for C on O (−, spin 1/2), 3.19 eV for N on H (−, spin 1/2) and 4.25 eV for O on N (−). Where a defect costs more at a greater charge, by these energies it never takes that charge with the Fermi level in the gap. For a lower form of N on O (−) there is only a rough estimate from PBEsol, by which it would pin the Fermi level later. C on N (−) has 2 O at 1.26 Å and 1 C at 1.53 Å, where N had 2 O at 1.23 Å and 1 C at 1.46 Å.", "HSE06 often falls short in a gap this wide. DD-RSH-CAM, a hybrid whose exact exchange follows the crystal's screening in r²SCAN, puts the band edges 4.7 eV apart, by our DFT code and without spin–orbit coupling. In oxides that is often 0.5 eV or more too wide. With its edges in place of HSE06's, the same defects would give an n-type limit of 3.80 eV. In our tests on four oxides and nitrides, published n-type limits lay within about 0.2 eV of DD-RSH-CAM's, and three p-type ones between the two hybrids'.", "The C vacancy (4+), the C vacancy (3+), the H vacancy (3+), the H vacancy (2+), the O vacancy (2+), the O vacancy (4+), the O vacancy (3+), the N vacancy (3+), the N vacancy (2+), interstitial C (4+), interstitial C (3+), interstitial H (3+), interstitial H (2+), interstitial O (4+), interstitial O (3+), interstitial N (3+), interstitial N (2+), C on O (4+), C on O (3+), C on N (3+), C on N (2+), H on C (3+), H on C (2+), H on O (3+), H on O (2+), H on N (4+), H on N (3+), O on C (4+), O on C (3+), O on H (3+), O on H (2+), O on N (3+), O on N (2+), N on C (3+), N on C (2+), N on H (4+), N on H (3+), N on O (3+) and N on O (2+) are left out, since each doesn't hold that charge here, and takes electrons from the valence band or from distant atoms. The C vacancy (4−), the C vacancy (3−), the H vacancy (3−), the H vacancy (2−), the O vacancy (2−), the O vacancy (−), the N vacancy (3−), the N vacancy (2−), interstitial C (4−), interstitial C (3−), interstitial H (3−), interstitial H (2−), interstitial O (2−), interstitial O (−), interstitial N (3−), interstitial N (2−), C on H (3−), C on H (2−), C on O (4−), C on O (3−), C on N (3−), C on N (2−), H on C (3−), H on C (2−), H on O (3−), H on O (2−), H on N (4−), H on N (3−), O on C (2−), O on C (−), O on H (3−), O on H (2−), O on N (3−), O on N (2−), N on C (3−), N on C (2−), N on H (4−), N on H (3−), N on O (3−) and N on O (2−) are left out, since each doesn't hold that charge here, and gives electrons to the conduction band or to distant atoms. Whether a defect holds a charge was tested only in PBEsol or r²SCAN, so a state that is left out might be held with the Fermi level between r²SCAN's band edge and HSE06's. One of the runs for each of the C vacancy (2+), H on C (3+), the C vacancy (2−), H on N (2−) and O on H (−) gave no usable energy, so a cheaper form may have been missed. A hole or an electron in a wide orbital that is made of a band's own states is taken to move with that band's edge from r²SCAN to HSE06. The formation energies above include that change, which is 0.72 eV for C on N (+), 0.36 eV for H on N (+, spin 1/2), 0.72 eV for N on O (+), 0.85 eV for the H vacancy (−), 0.85 eV for interstitial H (−), 0.85 eV for C on O (2−), 1.71 eV for H on N (2−) and 0.85 eV for N on H (2−).", "The remaining notes are on the crystal's structure and ground state.", "Its volume ends 5% smaller than in the measured structure from which it began. The calculation leaves out thermal and zero-point expansion."]}, "run_times": {"this_property": ["Our DFT code, r²SCAN single point, 2 runs (76 atoms): 18 s (18 k-points) and 54 s (60 k-points) on 16 vCPUs (Intel Xeon).", "Our DFT code, r²SCAN single point with band energies, 3 runs (76 atoms): from 26 s (36 k-points, bands at 4 k-points) to 76 s (18 k-points, bands at 70 k-points) on 16 vCPUs (Intel Xeon), summing to 2.5 min.", "Our DFT code, HSE06 single point with band energies (76 atoms, 12 k-points, bands at 4 k-points): 7.5 min on 32 vCPUs (Intel Xeon).", "Our DFT code, r²SCAN DFPT Γ-point phonons, permittivity and Born charges with their ground state (76 atoms, 36 k-points, further k-points of its own for the field's response): 13 min on 16 vCPUs (Intel Xeon).", "pydefect, finite-size charge corrections, 514 runs: 2 to 5 s each on 4 vCPUs, summing to 23 min.", "Our DFT code, r²SCAN DFPT permittivity and Born charges with their ground state (76 atoms, 36 k-points, further k-points of its own for the field's response): 1.7 min on 16 vCPUs (Intel Xeon).", "Our DFT code, RPA@r²SCAN dielectric matrix at one q-point with its ground state (76 atoms, 1 k-point, 2,990 empty bands, 100 eV screening cutoff): 4.0 min on 16 vCPUs (Intel Xeon).", "Our DFT code, DD-RSH-CAM single point (76 atoms, 12 k-points): 5.7 min on 32 vCPUs (Intel Xeon).", "Our DFT code, DD-RSH-CAM's screened stand-in single point with band energies (76 atoms, 12 k-points, bands at 4 k-points): 11 min on 32 vCPUs (Intel Xeon).", "Its runs, timed or not, include those on the perfect crystal, and any on an element, but not those behind its hull of competing phases."]}}